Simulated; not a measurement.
{"formula": "NaNpTe2O8", "space_group": "P-1", "property": "electric field gradients and quadrupole couplings", "method": {"name": "r²SCAN", "program": "dft", "known_error": "In our tests on 74 crystals, 83 quadrupole couplings of various elements lay typically 10% from the measured ones, and within 25% four times in five, though small ones can be far off."}, "notes": ["The gradients are for atoms at rest. Vzz is the tensor's principal value of largest size. A coupling is the size of eQVzz/h, for the isotope's tabulated quadrupole moment Q (Stone, IAEA, INDC(NDS)-0833, 2021). A site's number counts its element's sites in the structure's order. The gradients are calculated with harder PAW data than usual, which can change the gradients at elements other than Np by about a tenth.", "Spin–orbit coupling is left out, which can move the gradients at and beside Np and Te. In our tests it moved some heavy elements' by next to nothing, and Bi's in Bi₂Se₃ by over half.", "The remaining notes are on the crystal's structure and ground state.", "Where empty 5f levels set the gap, that in r²SCAN can be far narrower than a hybrid functional's, and we haven't tested it against measurement."], "values": {"sites": {"Na": {"Vzz_1e21_V_per_m2": -1.48, "asymmetry": 0.67, "isotope": "23Na", "quadrupole_coupling_size_MHz": 3.71, "highest_NQR_line_MHz": 1.99}, "Np": {"Vzz_1e21_V_per_m2": 121, "asymmetry": 0.1, "Vzz_axis": "towards a neighbouring O"}, "Te": {"Vzz_1e21_V_per_m2": -49.9, "asymmetry": 0.49}, "O1": {"Vzz_1e21_V_per_m2": 3.12, "asymmetry": 0.44, "isotope": "17O", "quadrupole_coupling_size_MHz": 1.93, "highest_NQR_line_MHz": 0.56}, "O2": {"Vzz_1e21_V_per_m2": 10.8, "asymmetry": 0.23, "isotope": "17O", "quadrupole_coupling_size_MHz": 6.67, "highest_NQR_line_MHz": 1.98}, "O3": {"Vzz_1e21_V_per_m2": 8.49, "asymmetry": 0.32, "isotope": "17O", "quadrupole_coupling_size_MHz": 5.25, "highest_NQR_line_MHz": 1.55}, "O4": {"Vzz_1e21_V_per_m2": 10.6, "asymmetry": 0.43, "isotope": "17O", "quadrupole_coupling_size_MHz": 6.58, "highest_NQR_line_MHz": 1.91}}}, "structure": {"cell": {"a": 5.237, "b": 5.119, "c": 7.1, "alpha": 82.67, "beta": 86.62, "gamma": 86.58}, "sites": [["Na", "1a", 0, 0, 0], ["Np", "1b", 0, 0, 0.5], ["Te", "2i", 0.4715, 0.4621, 0.2263], ["O", "2i", 0.0784, 0.2174, 0.6669], ["O", "2i", 0.2346, 0.1984, 0.2472], ["O", "2i", 0.3072, 0.7577, 0.5806], ["O", "2i", 0.3053, 0.6563, 0.9692]], "relaxed_in": "r²SCAN", "starting_structure": "a calculated one from the Alexandria database"}, "ground_state": {"method": "r²SCAN", "program": "dft", "energy_above_hull_meV_per_atom": 82, "magnetic_order": "none"}, "run_times": {"this_property": ["r²SCAN single point with electric field gradients (12 atoms, 224 k-points, 800 eV cutoff): 49 s on 16 vCPUs (Intel Xeon)."]}}